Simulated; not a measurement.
{"formula": "LiBa2AlS4", "space_group": "P2_1/m", "property": "phonon spectrum", "method": {"name": "harmonic phonons by finite displacements in r²SCAN+rVV10", "program": "The DFT code for the forces and phonopy 4.13 for the interpolation, with our own scripts for the force constants and sums", "known_error": "In our tests of r²SCAN on insulators without moments, the highest optical frequency at Γ, without any longitudinal shift, was typically 1.3% from the measured one (91 crystals) and the entropy at 298 K 1.2% (62), with nine in ten within about 6 and 4%, but one soft polar mode was 30% too low."}, "notes": ["The force constants are from frozen waves at 8 distinct wavevectors, on a superlattice that is at least 13 Å across.", "The LO–TO splitting is from Born charges and ε∞ found by perturbation theory with r²SCAN.", "The optical frequencies at Γ are without the shift of the longitudinal modes.", "The sums over the modes are given whether or not the crystal survives to each temperature, and leave out anharmonicity and thermal expansion.", "An instability between the calculated wavevectors could be missed, as could a weak one to a uniform strain.", "The Debye temperature is that of a Debye spectrum with the same mean frequency, and can lie far from the usual one, which rests on the sound waves.", "The dispersion's lines are in the reciprocal axes of the conventional cell, and run from Γ up to the wave that doubles the primitive cell. A point with * is interpolated, which is least sure for the lowest branches, and can make a real mode imaginary. At ζ = 0 the longitudinal modes have their shift for that direction.", "Wavevectors q are in the reciprocal axes of the conventional cell.", "The remaining notes are on the crystal's structure and ground state.", "The gap in r²SCAN+rVV10 is typically 20 to 30% too narrow, by our tests."], "structure": {"cell": {"a": 7.207, "b": 6.938, "c": 8.212, "beta": 106.55}, "sites": [["Li", "2e", 0.2179, 0.25, 0.3054], ["Ba", "2e", 0.741, 0.25, 0.4355], ["Ba", "2e", 0.7604, 0.25, 0.9406], ["Al", "2e", 0.2203, 0.25, 0.8028], ["S", "2e", 0.3911, 0.25, 0.0807], ["S", "2e", 0.3998, 0.25, 0.6157], ["S", "4f", 0.0128, 0.0027, 0.7465]], "relaxed_in": "r²SCAN+rVV10", "starting_structure": "a calculated one from the Open Quantum Materials Database"}, "values": {"has_imaginary_modes": false, "highest_frequency_cm-1": 506, "optical_frequencies_at_gamma_cm-1": [39, 45, 58, 71, 73, 82, 82, 90, 99, 109, 109, 118, 120, 132, 142, 144, 157, 160, 160, 164, 165, 165, 188, 189, 190, 205, 220, 234, 238, 242, 258, 289, 294, 328, 332, 355, 355, 397, 410, 417, 419, 434, 437, 460, 471], "highest_longitudinal_frequency_at_gamma_cm-1": 506, "frequencies_at_zone_boundary_cm-1": {"q = (1/2, 0, 0)": [19, 44, 58, 59, 71, 71, 75, 79, 79, 80, 84, 92, 97, 106, 113, 122, 126, 135, 140, 154, 161, 161, 166, 168, 168, 187, 188, 196, 219, 221, 228, 236, 244, 271, 288, 296, 333, 338, 355, 356, 397, 412, 418, 419, 434, 438, 468, 497], "q = (1/2, 0, 1/2)": [42, 44, 50, 56, 59, 60, 68, 76, 77, 90, 91, 92, 101, 102, 107, 109, 141, 147, 154, 156, 162, 163, 173, 174, 178, 188, 191, 193, 202, 213, 232, 234, 243, 244, 297, 305, 333, 334, 355, 356, 401, 402, 423, 436, 436, 436, 473, 476], "q = (0, 0, 1/2)": [44, 45, 58, 58, 60, 60, 66, 78, 81, 82, 92, 95, 99, 100, 118, 120, 144, 144, 159, 162, 162, 162, 173, 178, 178, 179, 187, 192, 200, 209, 235, 235, 242, 243, 291, 308, 335, 338, 354, 356, 404, 405, 425, 435, 436, 441, 463, 475], "q = (0, 1/2, 0)": [49, 49, 54, 54, 59, 59, 76, 76, 79, 79, 105, 105, 106, 106, 111, 111, 133, 133, 151, 151, 162, 162, 185, 185, 193, 193, 196, 196, 227, 227, 236, 236, 242, 242, 291, 291, 314, 314, 376, 376, 387, 387, 417, 417, 448, 448, 473, 473], "q = (1/2, 1/2, 0)": [53, 53, 58, 58, 69, 69, 76, 76, 81, 81, 106, 106, 108, 108, 112, 112, 127, 127, 154, 154, 164, 164, 183, 183, 195, 195, 200, 200, 220, 220, 227, 227, 246, 246, 291, 291, 308, 308, 377, 377, 395, 395, 417, 417, 455, 455, 462, 462], "q = (0, 1/2, 1/2)": [55, 55, 57, 57, 73, 73, 76, 76, 90, 90, 97, 97, 101, 101, 106, 106, 144, 144, 153, 153, 171, 171, 192, 192, 193, 193, 200, 200, 216, 216, 225, 225, 234, 234, 293, 293, 318, 318, 375, 375, 387, 387, 423, 423, 451, 451, 467, 467], "q = (1/2, 1/2, 1/2)": [57, 57, 62, 62, 71, 71, 78, 78, 89, 89, 95, 95, 99, 99, 108, 108, 146, 146, 151, 151, 170, 170, 188, 188, 193, 193, 201, 201, 212, 212, 227, 227, 235, 235, 286, 286, 322, 322, 374, 374, 388, 388, 428, 428, 451, 451, 460, 460]}, "dispersion_cm-1": {"(ζ, 0, 0)": {"ζ = 0": [0, 0, 0, 39, 45, 58, 71, 73, 82, 82, 90, 99, 109, 109, 118, 121, 133, 142, 157, 159, 160, 164, 165, 165, 177, 188, 189, 190, 205, 220, 234, 238, 242, 275, 289, 294, 332, 343, 355, 355, 397, 410, 417, 419, 434, 437, 460, 506], "ζ = 1/4*": [16, 39, 44, 51, 55, 59, 72, 74, 78, 82, 88, 99, 104, 108, 112, 121, 130, 141, 152, 155, 160, 162, 165, 166, 171, 187, 188, 194, 216, 219, 229, 239, 241, 274, 289, 295, 332, 341, 355, 356, 397, 411, 416, 421, 434, 437, 463, 502], "ζ = 1/2": [19, 44, 58, 59, 71, 71, 75, 79, 79, 80, 84, 92, 97, 106, 113, 122, 126, 135, 140, 154, 161, 161, 166, 168, 168, 187, 188, 196, 219, 221, 228, 236, 244, 271, 288, 296, 333, 338, 355, 356, 397, 412, 418, 419, 434, 438, 468, 497]}, "(0, ζ, 0)": {"ζ = 0": [0, 0, 0, 45, 58, 71, 73, 78, 82, 82, 90, 99, 109, 109, 118, 120, 132, 142, 144, 157, 160, 160, 165, 165, 169, 188, 190, 205, 220, 221, 234, 238, 242, 258, 289, 294, 328, 332, 355, 361, 397, 410, 417, 419, 437, 460, 471, 472], "ζ = 1/4*": [24, 32, 48, 49, 58, 73, 75, 76, 76, 81, 95, 102, 108, 108, 115, 117, 132, 137, 147, 155, 160, 164, 174, 174, 181, 189, 191, 202, 221, 227, 235, 236, 240, 253, 289, 293, 320, 323, 365, 368, 391, 403, 416, 418, 441, 455, 471, 473], "ζ = 1/2": [49, 49, 54, 54, 59, 59, 76, 76, 79, 79, 105, 105, 106, 106, 111, 111, 133, 133, 151, 151, 162, 162, 185, 185, 193, 193, 196, 196, 227, 227, 236, 236, 242, 242, 291, 291, 314, 314, 376, 376, 387, 387, 417, 417, 448, 448, 473, 473]}, "(0, 0, ζ)": {"ζ = 0": [0, 0, 0, 39, 45, 58, 71, 73, 82, 82, 90, 99, 109, 109, 118, 122, 137, 142, 148, 157, 159, 160, 165, 165, 181, 188, 189, 190, 205, 229, 235, 238, 242, 259, 289, 320, 329, 332, 355, 355, 397, 410, 417, 434, 437, 449, 460, 481], "ζ = 1/4*": [26, 32, 49, 50, 51, 55, 70, 73, 78, 87, 90, 96, 101, 114, 115, 120, 142, 144, 154, 158, 161, 163, 165, 168, 178, 185, 188, 191, 205, 222, 233, 238, 240, 252, 292, 311, 330, 339, 355, 356, 399, 409, 420, 434, 437, 445, 461, 478], "ζ = 1/2": [44, 45, 58, 58, 60, 60, 66, 78, 81, 82, 92, 95, 99, 100, 118, 120, 144, 144, 159, 162, 162, 162, 173, 178, 178, 179, 187, 192, 200, 209, 235, 235, 242, 243, 291, 308, 335, 338, 354, 356, 404, 405, 425, 435, 436, 441, 463, 475]}}, "density_of_states": {"bin_width_cm-1": 40, "percent_of_modes": [1, 16, 16, 9, 15, 11, 3, 6, 4, 6, 7, 7, 1]}, "mean_frequency_cm-1": 211, "mean_frequency_by_element_cm-1": {"Li": 326, "Ba": 86, "Al": 337, "S": 213}, "debye_temperature_of_the_mean_frequency_K": 405, "widest_gap_cm-1": 11, "branch_groups": [{"branches": 34, "range_cm-1": [0, 275], "kinetic_energy_percent": {"S": 56, "Ba": 35}}, {"branches": 4, "range_cm-1": [286, 343], "kinetic_energy_percent": {"Li": 59, "S": 40}}, {"branches": 10, "range_cm-1": [354, 506], "kinetic_energy_percent": {"Al": 38, "S": 34, "Li": 28}}], "zero_point_energy_meV_per_atom": 39.2, "vibrational_free_energy_meV_per_atom": {"50 K": 39, "100 K": 35, "200 K": 17, "298 K": -11, "600 K": -137, "1000 K": -362}, "vibrational_entropy_J_per_K_mol_atoms": {"50 K": 3.9, "100 K": 10.9, "200 K": 22.7, "298 K": 31.2, "600 K": 47.6, "1000 K": 60.2}, "isochoric_heat_capacity_J_per_K_mol_atoms": {"50 K": 6.9, "100 K": 13.6, "200 K": 20.0, "298 K": 22.4, "600 K": 24.2, "1000 K": 24.7}, "isochoric_specific_heat_at_298_K_J_per_g_K": 0.41, "mean_on_site_force_constant_N_per_m": {"Li": 46, "Ba": 73, "Al": 210, "S": 108}, "rms_displacement_along_one_axis_at_298_K_Å": {"Li": 0.131, "Ba": 0.11, "Al": 0.092, "S": 0.114}, "rms_displacement_along_one_axis_at_0_K_Å": {"Li": 0.091, "Ba": 0.041, "Al": 0.051, "S": 0.057}, "rms_displacement_by_axis_at_298_K_Å": {"Li": {"a": 0.121, "b": 0.13, "c": 0.143}, "Ba": {"a": 0.1, "b": 0.134, "c": 0.089}, "Al": {"a": 0.089, "b": 0.096, "c": 0.091}, "S": {"a": 0.105, "b": 0.131, "c": 0.102}}}, "ground_state": {"method": "r²SCAN+rVV10", "program": "dft", "energy_above_hull_meV_per_atom": 0, "magnetic_order": "none"}, "notes_on_the_results": {"notes": ["The zone's boundary is listed only where a wave doubles the cell. The softest mode there has 83% of its kinetic energy on Ba and 14% on S, and moves the atoms mostly along b. Ba moves furthest."]}, "run_times": {"this_property": ["r²SCAN+rVV10 single point (16 atoms, 48 k-points): 21 s on 4 vCPUs (AMD EPYC).", "r²SCAN+rVV10 single point, 128 runs: from 7 s (16 atoms, 48 k-points) to 23 s (32 atoms, 24 k-points) on 16 vCPUs (AMD EPYC), summing to 33 min.", "r²SCAN DFPT permittivity and Born charges with their ground state (16 atoms, 40 k-points, further k-points of its own for the field's response): 30 s on 16 vCPUs (AMD EPYC).", "phonopy, phonon spectrum and thermal properties from given force constants (16 atoms): 4 s on 4 vCPUs (AMD EPYC).", "phonopy, phonon density of states from given force constants (16 atoms): 2 s on 4 vCPUs (AMD EPYC).", "phonopy, phonon dispersion from given force constants (16 atoms): 2 s on 4 vCPUs (AMD EPYC).", "Together these used 9.0 vCPU-hours."]}}